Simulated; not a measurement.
{"formula": "KPtH2Cl8", "space_group": "P-1", "property": "refractive index and optical absorption", "method": {"name": "r²SCAN+rVV10 by independent particles, moved to HSE06's gap, without excitons, local fields, phonons or spin–orbit coupling", "program": "dft", "known_error": "We have no test on magnets, and in our tests on 54 other crystals with direct gaps over 1.2 eV, it missed the refractive index measured below the gap by 3% on average."}, "notes": ["Spin–orbit coupling, which is left out, narrows the band gap by an estimated 0.07 eV, and may move the onsets by as much.", "The onsets share the error of HSE06's gap. We have no test on such magnets, and in our tests on 44 magnetic insulators of 3d metals HSE06 missed the measured gap by 0.7 eV on average.", "The remaining notes are on the crystal's structure and ground state.", "Where the moments lie on non-metals, the gap in r²SCAN+rVV10 can be far narrower than a hybrid functional's.", "r²SCAN+rVV10 can choose the wrong magnetic order, or give one to a crystal that really has none."], "caution": "Some of these results are doubtful; see the notes after them.", "structure": {"cell": {"a": 5.867, "b": 6.027, "c": 8.551, "alpha": 82.87, "beta": 98.44, "gamma": 110.79}, "sites": [["K", "1a", 0, 0, 0], ["Pt", "1b", 0, 0, 0.5], ["H", "2i", 0.1679, 0.673, 0.8288], ["Cl", "2i", 0.169, 0.2996, 0.3073], ["Cl", "2i", 0.2592, 0.2347, 0.6963], ["Cl", "2i", 0.2808, 0.822, 0.4771], ["Cl", "2i", 0.3217, 0.6791, 0.9573]], "relaxed_in": "r²SCAN+rVV10", "starting_structure": "a calculated one from the Alexandria database"}, "values": {"refractive_index_at_long_wavelengths": 2.09, "electronic_permittivity": 4.38, "refractive_index_at_589_nm": 1.82, "refractive_index_at_589_nm_by_polarisation": {"at 17° from b": 1.38, "nearly perpendicular to the ab plane": 1.97, "at 7° from a": 2.1}, "birefringence_at_long_wavelengths": 0.339, "birefringence_at_589_nm": 0.722, "abbe_number": null, "onset_of_direct_absorption_at_1_per_μm_eV": 1.62, "onset_above_band_gap_eV": 0.01, "onset_of_direct_absorption_at_10_per_μm_eV": 1.68, "direct_absorption_at_589_nm_per_μm": 16, "efficiency_of_an_ideal_solar_cell_0.5_μm_thick_by_direct_absorption_percent": 29.8}, "ground_state": {"method": "r²SCAN+rVV10", "program": "dft", "energy_above_hull_meV_per_atom": 68, "magnetic_order": "antiferromagnetic"}, "notes_on_the_results": {"notes": ["Every transition is moved up by 0.95 eV, which makes the least direct gap 1.62 eV, as in HSE06. That is also its band gap, to within 0.02 eV.", "The transition across r²SCAN+rVV10's least direct gap is forbidden or nearly so: its Kane energy 2|p|²/m is under 0.01 eV. No transition at that point up to 3.0 eV higher has a mean Kane energy of 1 eV. But absorption is strong just above that gap, so the transition across the least direct gap doesn't describe the edge.", "Some polarisation reaches 1 per μm at 1.62 eV, and at 1.86 eV all of them do, a spread of 0.24 eV. The first polarisation lies nearly perpendicular to the bc plane and the last nearly perpendicular to the ab plane, 80° apart.", "Up to 9 eV, the mean ε₂, smoothed by 0.1 eV, has peaks of 2.9 at 2.0 eV, 3.6 at 4.6 eV and 4.6 at 6.3 eV.", "Light of 589 nm lies above the direct gap, so the index there is the real part of a complex one, which we haven't tested and which can change fast with the wavelength. The mean index doesn't rise from 656 nm to 486, where it is 2.35 and 2.06, so it has no Abbe number.", "The mean indices, the absorption, its onsets and the efficiency are from n and k averaged over the three principal polarisations, whose permittivities are the eigenvalues of the complex tensor. The electronic permittivity is the mean of those eigenvalues in the static limit, and so needn't be the mean index squared. At 589 nm the three polarisations have indices of 1.38, 1.97 and 2.10, and coefficients 4πk/λ of 41, 0.87 and 7.8 per μm. The onsets that are given for single polarisations are for linear ones, which needn't be these. Where the polarisations differ much, a real film or powder can be far from their mean, depending on its grains' size and orientation. Strong transitions at lower photon energies push at least one polarisation's ε₁ near or below zero there. Local fields and those transitions' lifetimes would move and weaken that resonance, so the values at this wavelength are only rough.", "Sunlight (AM1.5G) offers 25.2 mA/cm² above the band gap of 1.61 eV, of which a film 500 nm thick on a mirror, with no reflection at its front, absorbs 24.7. With only the radiative loss of a perfect absorber with that gap, a film's efficiency would be 29.8%. That is as uncertain as the absorption near the edge.", "The shift exceeds the gap that it corrects, so the strength of the absorption near the edge is uncertain. Where that absorption is strong, the index is uncertain too, even at long wavelengths. In a magnet one shift for all transitions is crude, and those within an ion's own shell, which colour many such crystals, are missing. If p, d or f levels of Pt form a band edge, spin–orbit coupling mixes them, which can brighten a weak or forbidden transition, though not one that parity forbids, and can shrink the spread between polarisations.", "The remaining notes are on the crystal's structure and ground state.", "The crystal's relaxation moved far from the starting structure.", "The crystal's strongest bonds, judged by their lengths, formed layers before its relaxation, and now form a three-dimensional network."]}, "run_times": {"this_property": ["HSE06 single point with band energies (24 atoms, 16 k-points, bands at 7 k-points, spin-polarised): 58 s on 32 vCPUs (Intel Xeon).", "r²SCAN+rVV10 single point with independent-particle optics (24 atoms, 72 k-points, 36-point k-mesh for the optics, 198 bands, k·p interpolation between the k-points, spin-polarised): 1.8 min on 16 vCPUs (Intel Xeon).", "r²SCAN+rVV10 single point with independent-particle optics (24 atoms, 72 k-points, 1 k-point for the optics, 45 empty bands, spin-polarised): 88 s on 16 vCPUs (Intel Xeon).", "Together these used 83 vCPU-minutes."]}}